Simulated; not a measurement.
{"formula": "KSrNbSe4", "space_group": "P2_1/m", "property": "refractive index and optical absorption", "method": {"name": "r²SCAN+rVV10 by independent particles, moved to HSE06's gap, without excitons, local fields, phonons or spin–orbit coupling", "program": "dft", "known_error": "In our tests on 54 crystals with direct gaps over 1.2 eV, it missed the refractive index measured below the gap by 3% on average, while Abbe numbers were about a quarter too high, and absorption near the edge was often only half the measured."}, "notes": ["The onsets share the error of HSE06's gap. In our tests on 150 semiconductors to which it gave 1 to 4 eV, HSE06 missed the measured gap by 0.3 eV on average, and was up to about 1 eV too narrow in ionic ones.", "The remaining notes are on the crystal's structure and ground state.", "The gap in r²SCAN+rVV10 is typically 20 to 30% too narrow, by our tests."], "structure": {"cell": {"a": 7.156, "b": 7.106, "c": 8.966, "beta": 107.79}, "sites": [["K", "2e", 0.2296, 0.25, 0.4329], ["Sr", "2e", 0.2707, 0.25, 0.9483], ["Nb", "2e", 0.7132, 0.25, 0.8065], ["Se", "2e", 0.9037, 0.25, 0.077], ["Se", "2e", 0.9153, 0.25, 0.6377], ["Se", "4f", 0.4905, 0.5115, 0.757]], "relaxed_in": "r²SCAN+rVV10", "starting_structure": "a calculated one from the Alexandria database"}, "values": {"refractive_index_at_long_wavelengths": 2.39, "electronic_permittivity": 5.7, "refractive_index_at_589_nm": 2.64, "refractive_index_at_589_nm_by_polarisation": {"perpendicular to the ab plane": 2.55, "along a": 2.67, "along b": 2.7}, "birefringence_at_long_wavelengths": 0.089, "birefringence_at_589_nm": 0.148, "abbe_number": null, "onset_of_direct_absorption_at_1_per_μm_eV": 2.69, "onset_above_band_gap_eV": 0.34, "onset_of_direct_absorption_at_10_per_μm_eV": 2.82, "direct_absorption_at_589_nm_per_μm": 0, "efficiency_of_an_ideal_solar_cell_0.5_μm_thick_by_direct_absorption_percent": 8.3}, "ground_state": {"method": "r²SCAN+rVV10", "program": "dft", "energy_above_hull_meV_per_atom": 21, "magnetic_order": "none"}, "notes_on_the_results": {"notes": ["Every transition is moved up by 0.49 eV, which makes the least direct gap 2.35 eV, as in HSE06. That is also its band gap.", "The transition across r²SCAN+rVV10's least direct gap, at Γ, is forbidden or nearly so: its Kane energy 2|p|²/m is under 0.01 eV. The first transition at that point whose mean Kane energy is 1 eV or more lies 0.45 eV higher.", "Direct absorption that is under 1 per μm, but can still matter in a thick piece, begins at the least direct gap of 2.35 eV.", "Some polarisation reaches 1 per μm at 2.66 eV, and at 2.86 eV all of them do, a spread of 0.20 eV. The first polarisation lies along b and the last at 51° from c, 90° apart.", "Up to 9 eV, the mean ε₂, smoothed by 0.1 eV, has peaks of 6.5 at 3.4 eV, 7.0 at 4.5 eV, 5.2 at 6.3 eV and 4.5 at 8.5 eV.", "The mean index rises by 0.3244 from 656 to 486 nm, for an Abbe number of 5.1, which doesn't count, since the crystal absorbs at or near those wavelengths.", "Sunlight (AM1.5G) offers 8.3 mA/cm² above the band gap of 2.35 eV, of which a film 500 nm thick on a mirror, with no reflection at its front, absorbs 4.5. With only the radiative loss of a perfect absorber with that gap, a film's efficiency would be 8.3%."]}, "run_times": {"this_property": ["HSE06 single point with band energies (14 atoms, 24 k-points, bands at 4 k-points): 36 s on 16 vCPUs (Intel Xeon).", "r²SCAN+rVV10 single point with independent-particle optics (14 atoms, 40 k-points, 192 bands, k·p interpolation between the k-points): 2.5 min on 4 vCPUs (Intel Xeon).", "r²SCAN+rVV10 single point with independent-particle optics (14 atoms, 40 k-points, 1 k-point for the optics, 47 empty bands): 58 s on 4 vCPUs (Intel Xeon).", "Together these used 23 vCPU-minutes."]}}